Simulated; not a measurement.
{"material": "amorphous SiO₂/largely crystalline HfO₂ with an oxide layer of 75% Ta and 25% Y", "family": "dipole layers between amorphous silica and largely crystalline hafnia", "design": {"dopant": "Ta", "codopant": "Y", "share": 25}, "added_cations_1e14_per_cm2": {"Ta": 5.44, "Y": 1.81}, "method": "Learned potentials made this structure. NEP89 quenched the two films, and PET-MAD relaxed them, and then, with every mass set to 25 u, melted the middle of the stack at 5000 K, held it at 3200 K for 4.5 ps, cooled it to 1400 K in 9 ps and then to 100 K, and relaxed it. r²SCAN at 500 eV (PAW, Γ point, dipole correction) then relaxed it for up to 12 steps, towards 0.12 eV/Å. Atoms tagged 0 stayed where the potentials put them, and those tagged 2 moved as one body. The undoped stacks' and crystalline oxides' values were calculated beforehand in the DFT code, with the same PAW files. A threshold shift is the vacuum step of a blank, which is the same stack with a layer of HfO₂, less this stack's.", "check_against_measurements": "This method missed its check: for six elements, differences between mean shifts were 0.32 V off, where 0.25 was allowed and predicting no change gives 0.44. That supports a large change's direction, and not its size. The other quantities are unchecked. Measured with Y alone, in other stacks: −0.14 V for 0.1 nm of its oxide, and −0.22 V for 0.7 nm (Zheng et al., IEEE Transactions on Electron Devices, 2022).", "limits": "There is no silicon channel, gate metal or fixed charge, and the layer was put at the interface by hand. The potentials have no explicit long-range electrostatics. PET-MAD's energies favour large dipoles more than r²SCAN's do, so it probably exaggerates differences between layers. The slab's free faces can set its gap. The melt's height is fixed by an assumed volume for each oxide, which the added thickness mostly repeats.", "note": "This is one small glass. Its step scatters from glass to glass by 0.6 to 1.2 V, depending on the layer, so only the mean of many is a prediction. A state's shares are as the DFT code divides it among the atoms, and another division would give other shares.", "zero_of_the_shifts": "The blank only adds HfO₂ to HfO₂, which should shift nothing, yet its vacuum step lies 0.26 ± 0.05 V from that of the stack with no layer, for an unknown cause. So the zero of these shifts is unsure by about that much, and those from the blank were mostly more negative than the measured ones. This layer's mean shift is negative from the blank and positive from the stack with no layer, so the calculation doesn't show which way it moves a threshold.", "threshold_shift_of_all_cells_V": {"mean": -0.207, "standard_error": 0.069, "cells": 126, "mean_from_the_stack_with_no_layer": 0.056}, "r2SCAN": {"vacuum_step_hafnia_less_silica_eV": -1.351, "slab_gap_eV": 3.491, "highest_filled_state_shares": {"O": 0.93, "Si": 0.0, "Hf": 0.07, "Ta": 0.0, "Y": 0.0}, "lowest_empty_state_shares": {"O": 0.36, "Si": 0.0, "Hf": 0.08, "Ta": 0.51, "Y": 0.05}, "threshold_shift_V": -0.037, "largest_force_left_eV_per_angstrom": 0.091, "dopants": {"Ta": {"effective_coordination_number": 4.89, "oxygen_bond_angstrom": 1.93, "share_of_its_oxygens_on_Si": 0.19, "share_of_its_oxygens_on_Hf": 0.58}, "Y": {"effective_coordination_number": 4.86, "oxygen_bond_angstrom": 2.262, "share_of_its_oxygens_on_Si": 0.1, "share_of_its_oxygens_on_Hf": 0.7}}, "Si_O_Si_bridges": 45, "oxygens_on_one_Si": 6, "O_O_bonds": 0}, "structure_from_the_learned_potentials": {"cell_angstrom": [10.5, 10.5, 30.0], "elements": "O O O Si O O Si Si O O O O O O Si O O Si Si O O O Si O O Si Si Si Si O O O Si Si O O O O O O O O O Si O Si O O O O O O Si Si Si O Si O Si O Si O O Si O Si Si O O O O O O O Hf O O O Hf O O O Hf O O O O Hf Hf Hf O Hf Hf Hf O Hf Hf O Hf O Hf Hf O O O Hf Hf O O O O O Hf O O O Hf O O O Hf Hf O Hf O Hf Hf O O O O O O O O O Hf O O O O O O O O O O O O O O Ta Ta O Ta O Y O Ta O O O O O Ta O O Ta O Y", "tags": "00101011101100111000011000001111010101111000110011001100011111110000110021212221121112122211212111211121221221111212221222212111111222112222121211111111111111111111111111", "positions_angstrom": [[1.993, 1.491, 9.034], [4.124, 2.274, 7.637], [2.204, 8.728, 12.57], [9.264, 4.665, 6.113], [8.772, 9.279, 10.398], [5.684, 2.677, 5.606], [4.708, 10.131, 9.667], [1.772, 4.635, 10.669], [7.9, 1.155, 10.229], [8.797, 4.752, 7.668], [7.448, 8.28, 12.377], [1.075, 5.643, 9.604], [2.145, 7.383, 8.097], [10.11, 0.345, 8.79], [6.697, 5.254, 11.003], [10.12, 9.126, 12.553], [2.92, 3.668, 9.959], [0.971, 0.713, 8.027], [4.201, 2.12, 6.032], [4.209, 0.537, 5.669], [8.827, 8.846, 6.123], [3.828, 2.762, 12.338], [8.635, 0.0, 9.36], [0.707, 1.694, 6.744], [6.186, 9.282, 6.102], [2.077, 8.446, 6.865], [9.853, 7.606, 6.432], [4.667, 9.713, 6.49], [4.681, 1.51, 11.831], [4.789, 8.138, 12.29], [0.43, 3.978, 11.385], [6.666, 4.454, 9.553], [0.854, 7.152, 9.062], [9.324, 3.857, 11.213], [7.365, 2.613, 7.737], [5.56, 4.868, 12.124], [4.688, 10.034, 8.079], [3.446, 9.366, 10.357], [0.418, 6.798, 12.952], [0.77, 7.999, 10.452], [4.108, 0.158, 12.56], [10.065, 7.369, 8.059], [2.804, 2.816, 5.458], [7.881, 3.848, 8.654], [4.655, 1.179, 10.212], [7.75, 1.514, 11.814], [1.689, 9.894, 7.469], [1.978, 3.761, 7.735], [0.751, 5.759, 15.316], [6.361, 6.779, 10.574], [3.549, 8.567, 6.189], [7.71, 10.076, 8.126], [3.602, 9.216, 11.982], [0.057, 7.006, 14.536], [2.926, 2.761, 8.604], [8.186, 3.61, 5.44], [1.425, 3.113, 6.35], [6.005, 9.387, 10.349], [8.633, 9.323, 12.011], [8.173, 0.22, 12.675], [6.15, 8.135, 11.399], [8.781, 2.687, 12.206], [6.226, 1.861, 12.176], [0.795, 8.118, 12.071], [9.304, 6.249, 5.696], [7.235, 2.443, 6.114], [7.643, 9.903, 6.515], [7.726, 0.898, 5.824], [9.051, 3.403, 9.689], [2.669, 5.311, 11.839], [0.268, 4.088, 5.78], [0.856, 7.983, 5.881], [8.399, 4.811, 24.508], [10.247, 8.404, 20.94], [1.855, 3.058, 24.132], [6.352, 2.978, 17.925], [8.397, 1.312, 24.503], [0.384, 10.06, 22.746], [9.77, 8.309, 23.033], [2.279, 6.603, 18.827], [3.709, 8.192, 16.827], [0.382, 3.061, 22.744], [8.967, 4.966, 18.678], [9.834, 1.006, 20.881], [0.447, 4.594, 17.594], [3.106, 10.066, 22.548], [8.958, 2.957, 18.45], [1.856, 10.059, 24.134], [1.856, 6.558, 24.128], [7.106, 6.559, 24.136], [9.524, 7.768, 17.406], [1.372, 6.626, 20.652], [4.522, 8.311, 23.03], [1.0, 10.106, 20.473], [3.15, 8.311, 24.5], [3.69, 8.326, 18.999], [6.164, 6.404, 20.295], [1.104, 0.698, 16.398], [7.102, 3.059, 24.132], [6.124, 6.601, 15.895], [5.854, 3.113, 19.948], [4.75, 3.155, 16.575], [0.707, 1.31, 24.56], [2.224, 8.426, 20.514], [3.15, 4.809, 24.498], [9.77, 1.309, 23.032], [8.817, 1.089, 19.253], [5.959, 8.313, 24.56], [5.632, 3.058, 22.742], [2.007, 3.79, 14.062], [7.332, 8.11, 20.648], [7.708, 9.832, 18.931], [6.256, 9.849, 20.485], [3.108, 6.561, 22.544], [8.936, 6.79, 14.868], [5.634, 6.561, 22.746], [4.517, 1.309, 23.032], [0.709, 4.812, 24.558], [10.215, 9.98, 18.79], [8.358, 10.06, 22.549], [7.105, 10.06, 24.132], [9.768, 4.81, 23.033], [8.4, 8.309, 24.506], [2.269, 4.603, 18.345], [0.709, 8.307, 24.559], [2.779, 2.662, 20.573], [8.976, 8.189, 19.363], [4.937, 4.772, 20.906], [1.799, 1.196, 21.222], [3.977, 3.25, 18.843], [10.043, 6.194, 19.848], [8.356, 6.56, 22.55], [0.384, 6.559, 22.738], [5.958, 4.809, 24.557], [7.027, 1.386, 20.192], [7.489, 8.897, 16.185], [4.521, 4.809, 23.028], [5.956, 1.309, 24.559], [3.103, 3.055, 22.545], [3.148, 1.311, 24.508], [5.03, 6.83, 18.816], [8.354, 3.063, 22.548], [1.578, 2.343, 18.847], [5.636, 10.06, 22.74], [8.268, 5.101, 11.508], [9.741, 3.01, 15.44], [7.35, 4.64, 19.977], [5.169, 9.816, 18.799], [2.446, 3.152, 16.597], [3.676, 6.269, 14.271], [7.683, 6.691, 18.508], [8.123, 2.875, 16.53], [0.948, 3.916, 15.522], [8.181, 4.861, 16.765], [2.389, 1.198, 17.558], [2.458, 10.228, 18.758], [9.971, 9.73, 16.431], [4.564, 1.645, 20.865], [7.924, 7.067, 16.424], [8.432, 0.974, 17.018], [1.897, 4.602, 20.406], [3.843, 5.143, 17.017], [0.466, 8.426, 15.111], [4.687, 3.888, 14.763], [4.269, 6.64, 15.973], [4.213, 1.187, 16.778], [4.816, 8.348, 20.892], [3.895, 4.508, 13.119], [6.613, 2.306, 15.621], [6.316, 0.036, 17.076]]}, "structure_after_r2SCAN": {"cell_angstrom": [10.5, 10.5, 30.0], "elements": "O O O Si O O Si Si O O O O O O Si O O Si Si O O O Si O O Si Si Si Si O O O Si Si O O O O O O O O O Si O Si O O O O O O Si Si Si O Si O Si O Si O O Si O Si Si O O O O O O O Hf O O O Hf O O O Hf O O O O Hf Hf Hf O Hf Hf Hf O Hf Hf O Hf O Hf Hf O O O Hf Hf O O O O O Hf O O O Hf O O O Hf Hf O Hf O Hf Hf O O O O O O O O O Hf O O O O O O O O O O O O O O Ta Ta O Ta O Y O Ta O O O O O Ta O O Ta O Y", "tags": "00101011101100111000011000001111010101111000110011001100011111110000110021212221121112122211212111211121221221111212221222212111111222112222121211111111111111111111111111", "positions_angstrom": [[1.993, 1.491, 9.034], [4.124, 2.274, 7.637], [2.205, 8.801, 12.521], [9.264, 4.665, 6.113], [8.822, 9.255, 10.42], [5.684, 2.677, 5.606], [4.763, 10.112, 9.652], [1.87, 4.635, 10.7], [7.954, 1.132, 10.255], [8.797, 4.752, 7.668], [7.402, 8.365, 12.423], [1.145, 5.677, 9.675], [2.145, 7.383, 8.097], [10.11, 0.345, 8.79], [6.838, 5.278, 10.983], [10.095, 8.842, 12.647], [2.974, 3.67, 9.938], [0.971, 0.713, 8.027], [4.201, 2.12, 6.032], [4.209, 0.537, 5.669], [8.827, 8.846, 6.123], [4.01, 2.719, 12.184], [8.65, -0.03, 9.367], [0.707, 1.694, 6.744], [6.186, 9.282, 6.102], [2.077, 8.446, 6.865], [9.853, 7.606, 6.432], [4.667, 9.713, 6.49], [4.835, 1.424, 11.807], [4.774, 8.077, 12.222], [0.522, 3.942, 11.367], [6.7, 4.467, 9.557], [0.854, 7.152, 9.062], [9.416, 3.86, 11.171], [7.365, 2.613, 7.737], [5.762, 4.834, 12.106], [4.688, 10.034, 8.079], [3.479, 9.387, 10.333], [0.738, 6.61, 12.786], [0.783, 8.051, 10.413], [4.2, 0.113, 12.552], [10.065, 7.369, 8.059], [2.804, 2.816, 5.458], [7.881, 3.848, 8.654], [4.798, 1.146, 10.193], [7.886, 1.483, 11.843], [1.689, 9.894, 7.469], [1.978, 3.761, 7.735], [1.13, 5.418, 15.165], [6.484, 6.794, 10.57], [3.549, 8.567, 6.189], [7.71, 10.076, 8.126], [3.629, 9.208, 11.949], [0.502, 6.694, 14.4], [2.926, 2.761, 8.604], [8.186, 3.61, 5.44], [1.425, 3.113, 6.35], [6.046, 9.346, 10.315], [8.687, 9.27, 12.034], [8.442, 0.226, 12.685], [6.169, 8.127, 11.39], [8.836, 2.731, 12.192], [6.356, 1.701, 12.263], [0.867, 8.045, 12.031], [9.304, 6.249, 5.696], [7.235, 2.443, 6.114], [7.643, 9.903, 6.515], [7.726, 0.898, 5.824], [9.078, 3.387, 9.666], [2.846, 5.222, 11.861], [0.268, 4.088, 5.78], [0.856, 7.983, 5.881], [9.182, 4.439, 24.34], [10.959, 8.028, 20.76], [2.638, 2.686, 23.964], [6.931, 2.659, 17.747], [9.18, 0.94, 24.336], [1.166, 9.688, 22.579], [10.553, 7.937, 22.865], [2.907, 6.256, 18.653], [4.385, 7.959, 16.734], [1.164, 2.689, 22.577], [9.58, 4.617, 18.527], [10.547, 0.644, 20.694], [1.055, 4.243, 17.448], [3.889, 9.694, 22.381], [9.558, 2.606, 18.275], [2.639, 9.687, 23.966], [2.639, 6.186, 23.96], [7.889, 6.187, 23.968], [10.095, 7.39, 17.246], [2.028, 6.285, 20.473], [5.305, 7.939, 22.862], [1.676, 9.754, 20.283], [3.933, 7.939, 24.332], [4.349, 8.026, 18.88], [6.811, 6.074, 20.101], [1.635, 0.364, 16.268], [7.885, 2.686, 23.965], [6.672, 6.215, 15.722], [6.514, 2.762, 19.776], [5.289, 2.834, 16.376], [1.49, 0.938, 24.392], [2.919, 8.078, 20.384], [3.933, 4.436, 24.33], [10.552, 0.937, 22.865], [9.488, 0.743, 19.086], [6.742, 7.941, 24.393], [6.415, 2.686, 22.574], [2.423, 3.541, 13.988], [8.017, 7.75, 20.52], [8.377, 9.479, 18.806], [6.952, 9.509, 20.326], [3.891, 6.189, 22.376], [9.383, 6.515, 14.717], [6.417, 6.189, 22.578], [5.3, 0.936, 22.865], [1.492, 4.44, 24.39], [10.852, 9.604, 18.608], [9.14, 9.688, 22.381], [7.888, 9.687, 23.964], [10.551, 4.438, 22.865], [9.183, 7.937, 24.338], [2.894, 4.237, 18.227], [1.492, 7.935, 24.391], [3.449, 2.289, 20.436], [9.631, 7.829, 19.22], [5.621, 4.418, 20.733], [2.53, 0.788, 21.08], [4.578, 2.886, 18.7], [10.685, 5.819, 19.692], [9.139, 6.187, 22.382], [1.167, 6.187, 22.571], [6.74, 4.437, 24.389], [7.718, 1.054, 20.027], [8.007, 8.547, 16.099], [5.304, 4.437, 22.86], [6.739, 0.937, 24.391], [3.886, 2.683, 22.377], [3.931, 0.939, 24.34], [5.648, 6.494, 18.627], [9.137, 2.691, 22.38], [2.185, 1.988, 18.725], [6.419, 9.688, 22.572], [8.419, 5.153, 11.437], [10.247, 2.642, 15.299], [7.997, 4.277, 19.815], [5.814, 9.513, 18.678], [3.002, 2.812, 16.459], [4.046, 6.063, 14.319], [8.278, 6.344, 18.398], [8.633, 2.532, 16.389], [1.395, 3.593, 15.473], [8.761, 4.529, 16.634], [2.956, 0.874, 17.383], [3.086, 9.899, 18.594], [10.512, 9.38, 16.284], [5.266, 1.294, 20.702], [8.443, 6.717, 16.313], [8.951, 0.636, 16.866], [2.552, 4.253, 20.276], [4.444, 4.786, 16.928], [1.002, 8.078, 14.987], [5.088, 3.618, 14.605], [4.836, 6.342, 15.952], [4.776, 0.855, 16.608], [5.533, 7.973, 20.72], [4.127, 4.386, 13.083], [7.125, 2.0, 15.442], [6.844, -0.289, 16.89]]}, "run_times": ["melt and quench of 2 cells with the learned potential PET-MAD, 64 runs (170 atoms): 2,291 to 6,774 s each on 4 vCPUs (AMD EPYC, Intel Xeon).", "r²SCAN relaxation, 128 runs (170 atoms): 118 to 1,296 s each on 16 vCPUs (AMD EPYC, Intel Xeon).", "HSE06 single point, 4 runs (170 atoms): 442 to 1,157 s each on 16 vCPUs (AMD EPYC)."]}